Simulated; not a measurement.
{"formula": "SrCa3F8", "space_group": "Pm-3m", "property": "lattice thermal conductivity", "of": {"temperature_K": 300}, "method": {"name": "the phonons' Boltzmann equation with three-phonon, four-phonon and isotope scattering, and wave-like tunnelling between branches, on forces from r²SCAN", "program": "The DFT code, phono3py 4.13 and FourPhonon 1.3, with our own scripts for the force constants", "known_error": "In our test of r²SCAN near 300 K on 44 crystals that are bonded in three dimensions, it lay typically 13% above single crystals' measured values and 50% above polycrystals', and one in ten was off by a factor of 2."}, "notes": ["Sr and Ca are ordered here on sites with like surroundings, over which a real sample may mix them at random. The conductivity is the ordered model's. Scattering by disorder is left out, so the disordered alloy's may be several times lower, above all where it mixes unlike masses.", "The conductivity is a mean over directions, for the perfect lattice as it is at 0 K, whether or not that survives to this temperature.", "The force constants were fitted to the forces in 48 randomly displaced supercells, with Born charges found by perturbation theory with r²SCAN.", "The strongest bonds set the cubic forces' share, which says little of a loosely held atom.", "The carriers' medians are weighted by the heat that each mode carries, and that of the free path needn't be the product of the other two. These medians follow whichever modes still carry the heat, so more scattering can raise them.", "Branches are counted from the lowest at each wavevector.", "The phonons' mesh has 729 wavevectors, and a listed mode's share of the heat is that of all its equivalent wavevectors together. The modes nearest Γ also stand for the longer waves that the mesh misses, so their shares, and those of the lowest frequencies, depend on the mesh.", "Tunnelling between branches is in the conductivity, and is left out of the shares of the heat and of the medians.", "Wavevectors q are in the reciprocal axes of the conventional cell.", "The remaining notes are on the crystal's structure and ground state.", "The gap of a halide in r²SCAN is typically 25 to 35% too narrow, by our tests."], "values": {"conductivity_W_per_m_K": 5.6, "isotopically_pure_conductivity_W_per_m_K": 5.6, "conductivity_in_100_nm_grains_W_per_m_K": 4.4, "frequency_below_which_heat_is_carried_in_100_nm_grains_cm-1": {"50%": 102, "90%": 264}, "percent_of_heat_by_the_lowest_three_branches_in_100_nm_grains": 58, "lattice_thermal_diffusivity_mm2_per_s": 2.2, "isochoric_heat_capacity_MJ_per_m3_K": 2.59, "heat_carriers": {"median_free_path_nm": 15, "median_speed_km_per_s": 3.1, "median_lifetime_ps": 4.3, "percent_of_heat_capacity_that_carries_half_the_heat": 1.5}, "frequency_below_which_heat_is_carried_cm-1": {"50%": 87, "90%": 248}, "percent_of_heat_by_frequency_cm-1": {"0 to 50": 27, "50 to 100": 33, "100 to 150": 11, "150 to 200": 8, "200 to 250": 10, "250 to 300": 7, "over 300": 3}, "percent_of_heat_by_branch": {"1": 15, "2": 29, "3": 24, "4": 2, "5": 1, "6": 1, "7 to 36": 29}, "modes_that_carry_the_most_heat": [{"branch": 3, "at": "q = (1/9, 0, 0)", "equivalent_wavevectors": 6, "frequency_cm-1": 44, "speed_km_per_s": 6.5, "lifetime_ps": 27, "percent_of_heat": 8.7}, {"branch": 2, "at": "q = (1/9, 1/9, 0)", "equivalent_wavevectors": 12, "frequency_cm-1": 37, "speed_km_per_s": 3.8, "lifetime_ps": 41, "percent_of_heat": 7.5}, {"branch": 3, "at": "q = (1/9, 1/9, 0)", "equivalent_wavevectors": 12, "frequency_cm-1": 58, "speed_km_per_s": 6.0, "lifetime_ps": 8.9, "percent_of_heat": 4.1}, {"branch": 3, "at": "q = (2/9, 1/9, 0)", "equivalent_wavevectors": 24, "frequency_cm-1": 93, "speed_km_per_s": 5.8, "lifetime_ps": 4.4, "percent_of_heat": 2.9}, {"branch": 2, "at": "q = (2/9, 1/9, 0)", "equivalent_wavevectors": 24, "frequency_cm-1": 53, "speed_km_per_s": 3.7, "lifetime_ps": 11, "percent_of_heat": 2.9}, {"branch": 2, "at": "q = (2/9, 1/9, 1/9)", "equivalent_wavevectors": 24, "frequency_cm-1": 58, "speed_km_per_s": 3.5, "lifetime_ps": 9.1, "percent_of_heat": 2.1}, {"branch": 1, "at": "q = (1/9, 1/9, 1/9)", "equivalent_wavevectors": 8, "frequency_cm-1": 42, "speed_km_per_s": 3.5, "lifetime_ps": 20, "percent_of_heat": 1.8}, {"branch": 2, "at": "q = (1/9, 1/9, 1/9)", "equivalent_wavevectors": 8, "frequency_cm-1": 42, "speed_km_per_s": 3.5, "lifetime_ps": 20, "percent_of_heat": 1.8}], "heat_capacity_weighted_anharmonic_linewidth_percent_of_frequency": 3.1, "cubic_forces_at_classical_thermal_displacements_percent_of_harmonic": 20, "four_phonon_percent_of_heat_carrying_phonons_scattering": 10, "tunnelling_percent_of_conductivity": 11}, "structure": {"cell": {"a": 5.531}, "sites": [["Sr", "1a", 0, 0, 0], ["Ca", "3c", 0, 0.5, 0.5], ["F", "8g", 0.2561, 0.2561, 0.2561]], "relaxed_in": "r²SCAN", "starting_structure": "a calculated one from the Alexandria database"}, "ground_state": {"method": "r²SCAN", "program": "dft", "energy_above_hull_meV_per_atom": 13, "magnetic_order": "none"}, "notes_on_the_results": {"notes": ["The conductivity would be 11% higher without four-phonon scattering, and 1% lower in the relaxation-time approximation.", "Our own correction for the longest sound waves, which phono3py's mesh samples poorly, gives 10% of the conductivity.", "The grains' walls are taken to scatter every phonon. The conductivity in grains includes 0.62 W/(m K) of tunnelling, which was calculated again with the walls' scattering added to the modes' widths.", "Tunnelling isn't calculated again for the mean values without four-phonon scattering and with one isotope of each element, but is held at 0.63 W/(m K).", "By the fitted force constants, the lowest optical mode at Γ is 121 cm⁻¹, with 100% of its kinetic energy on F; and the lowest mode of the waves that double the cell, at X, is 83 cm⁻¹, moving the atoms mostly across the wavevector, with 46% of its kinetic energy on Sr, 38% on F and 16% on Ca. A mode can be low because its atoms are heavy, so these shares needn't show which atom is held most loosely.", "A separate calculation of its harmonic spectrum, by frozen waves, found no imaginary mode at its own wavevectors."]}, "run_times": {"this_property": ["Drawing of randomly displaced supercells: 2 s on 4 vCPUs (AMD EPYC).", "r²SCAN single point, 40 runs: from 8 s (36 atoms, 6 k-points) to 19 s (48 atoms, 2×2×2 k-mesh) on 4 vCPUs (AMD EPYC), summing to 8.7 min.", "r²SCAN single point, 12 runs: from 8 s (36 atoms, 18 k-points) to 13 s (60 atoms, 12 k-points) on 16 vCPUs (AMD EPYC), summing to 2.1 min.", "r²SCAN DFPT permittivity and Born charges with their ground state (12 atoms, 54 k-points, further k-points of its own for the field's response): 14 s on 4 vCPUs (AMD EPYC).", "phono3py and FourPhonon, phonon Boltzmann transport with three-phonon scattering and randomly sampled four-phonon processes, after a fit of force constants to given forces (12 atoms, 729 three-phonon q-points): 2.1 min on 16 vCPUs (AMD EPYC).", "Together these used 1.7 vCPU-hours."]}}